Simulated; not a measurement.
{"formula": "Li3Ni3MnO8", "space_group": "P-1", "property": "band gap", "method": {"name": "HSE06, without phonons or spin–orbit coupling", "program": "dft", "known_error": "In our tests on 44 magnetic insulators of 3d metals, HSE06 missed the measured gap, mostly an edge of absorption, by 0.7 eV on average, and was usually too wide."}, "notes": ["Whether the gap is direct is judged in the zone of the magnetic cell, which is twice as large as the crystal's primitive cell and folds its bands.", "The remaining notes are on the crystal's structure and ground state.", "r²SCAN+U can choose the wrong magnetic order, or give one to a crystal that really has none.", "With a U, an order of the d orbitals can distort a crystal far more than it really does."], "structure": {"cell": {"a": 5.647, "b": 5.733, "c": 5.772, "alpha": 60.56, "beta": 60.8, "gamma": 89.98}, "sites": [["Li", "1a", 0, 0, 0], ["Li", "1b", 0, 0, 0.5], ["Li", "1d", 0.5, 0, 0], ["Ni", "1c", 0, 0.5, 0], ["Ni", "1e", 0.5, 0.5, 0], ["Ni", "1g", 0, 0.5, 0.5], ["Mn", "1h", 0.5, 0.5, 0.5], ["O", "2i", 0.2081, 0.7048, 0.0534], ["O", "2i", 0.2472, 0.2821, 0.4951], ["O", "2i", 0.2512, 0.7271, 0.4867], ["O", "2i", 0.2555, 0.2835, 0.9598]], "relaxed_in": "r²SCAN+U (U = 2.4 eV on Ni and 1.7 eV on Mn)", "starting_structure": "a calculated one from the Materials Project"}, "values": {"band_gap_eV": 1.98, "gap_type": "indirect", "least_direct_gap_eV": 2.15, "sizes_of_the_largest_moments_within_atomic_spheres_μB": {"Mn": 2.67, "Ni": 1.69}}, "ground_state": {"method": "r²SCAN+U", "program": "dft", "energy_above_hull_meV_per_atom": 28, "band_gap_eV": 0.65, "magnetic_order": "antiferromagnetic"}, "notes_on_the_results": {"notes": ["The remaining notes are on the crystal's structure and ground state.", "The crystal's relaxation began in space group C2/m with 15 atoms in the primitive cell, and didn't keep that symmetry.", "Against the structure on which the magnetic orders were first compared, the lowest one's relaxation shifts atoms by up to 0.09 Å."]}, "run_times": {"this_property": ["HSE06 single point with band energies (30 atoms, 32 k-points, bands at 4 k-points, spin-polarised): 2.5 min on 16 vCPUs (Intel Xeon)."]}}